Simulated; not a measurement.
{"formula": "NbW6Mo", "space_group": "Cmmm", "property": "orbital make-up of the electronic states", "method": {"name": "r²SCAN, with Löwdin's projections of the states", "program": "our DFT code", "known_error": "In our tests on 61 crystals, our DFT code and VASP agreed within 0.05 eV on a centre and 1 point on a share nine times in ten, but another choice of orbitals often changes a share by 10 to 60% of itself, and typically moves a centre by 0.1 eV, or by 0.3 for an early metal's d and 0.7 for a metal's p."}, "notes": ["Our DFT code projects the states on free atoms' orbitals, made orthogonal by Löwdin's method, and our own script averages over energy, so counts and shares are approximate.", "A shell's centre is the mean energy of the middle 80% of its filled states, over all its element's atoms, and its marks are the means around their 10% and 90% points. Its count includes its share of the bonds, so a formally empty shell has one too.", "Energies are from the Fermi level, and states are counted down to −17 eV. A shell may have gaps between its marks, so its centre is a mean and needn't be a level. Weight in a distant band can pull a mark far out, and the centre too.", "Densities of states are of both spins, and are converged to about 5%, except beside narrow peaks and in dips. Those at the Fermi level are averaged over about 0.1 eV, so beside a steep edge they take in its tail.", "The rest of the states lies in shells that aren't named, such as most elements' outer s, or in no orbital, as between the atoms. Most metals' empty p shells aren't projected on, so their neighbours' counts and shares take in part of that weight.", "These states are calculated without spin–orbit coupling, which would split W 5d."], "values": {"filled_shells": {"Nb 4d": {"electrons_per_atom": 4.3, "centre_eV": -2.78, "lower_mark_eV": -5.1, "upper_mark_eV": -1.0}, "W 5d": {"electrons_per_atom": 4.9, "centre_eV": -2.95, "lower_mark_eV": -5.1, "upper_mark_eV": -1.2}, "Mo 4d": {"electrons_per_atom": 5.2, "centre_eV": -3.01, "lower_mark_eV": -5.1, "upper_mark_eV": -1.2}}, "states_at_the_fermi_level_per_eV_per_atom": 0.39, "mean_states_per_eV_per_atom_in_ranges_from_the_fermi_level": {"−1.5 to 0 eV": 0.62, "−0.3 to 0 eV": 0.36, "0 to 0.3 eV": 0.46, "0 to 1.5 eV": 0.62}, "shares_at_the_fermi_level_percent": {"W 5d": 62, "Mo 4d": 10, "Nb 4d": 10, "the rest": 18}, "states_at_the_fermi_level_per_eV_per_atom_of_its_element": {"Nb 4d": 0.32, "W 5d": 0.32, "Mo 4d": 0.32}}, "structure": {"cell": {"a": 6.364, "b": 8.991, "c": 4.499}, "sites": [["Nb", "2a", 0, 0, 0], ["W", "4e", 0.25, 0.25, 0], ["W", "4h", 0.2522, 0, 0.5], ["W", "4j", 0, 0.2497, 0.5], ["Mo", "2b", 0.5, 0, 0]], "relaxed_in": "r²SCAN", "starting_structure": "a calculated one from the Alexandria database"}, "ground_state": {"method": "r²SCAN", "program": "our DFT code", "energy_above_hull_meV_per_atom": 14, "magnetic_order": "none"}, "notes_on_the_results": {"notes": ["Within 1.5 eV of the Fermi level the density of states, per eV and atom and averaged over about 0.1 eV, is highest (1.39) at the lower end of that range. Within 1.5 eV of the Fermi level it is lowest (0.32) at −0.35 eV."]}, "run_times": {"this_property": ["Our DFT code, r²SCAN single point with density of states (8 atoms, 392 k-points, 2,535-point k-mesh for the density of states): 23 s on 16 vCPUs (AMD EPYC)."]}}